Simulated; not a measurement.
{"formula": "CdZnSeS", "space_group": "P3m1", "property": "piezoelectric response", "method": {"name": "r²SCAN, from the Berry phases and stresses of strained cells, the Born charges and the vibrations at Γ, at 0 K", "program": "dft", "known_error": "In our tests of r²SCAN on three crystals like wurtzite, d₃₃ was 2 to 20% from the measured one, and a soft crystal's coefficients, or those whose electrons' and atoms' parts largely cancel, can be much further off."}, "notes": ["The coefficients are the independent ones of one domain, in Voigt's notation, with x along a and y in the plane of a and b. e is for a held strain, and d for a free crystal. Both change sign in the inverted crystal.", "The remaining notes are on the crystal's structure and ground state.", "The gap in r²SCAN is typically 20 to 30% too narrow, by our tests."], "values": {"largest_longitudinal_e_C_per_m2": 0.25, "largest_longitudinal_d_pC_per_N": 5.7, "largest_shear_d_pC_per_N": 10.2, "size_of_hydrostatic_d_pC_per_N": 0.9, "largest_longitudinal_g_mV_m_per_N": 69.4, "largest_thickness_coupling_k2_percent": 0.9, "largest_shear_thickness_coupling_k2_percent": 2.2, "largest_clamped_film_e31f_C_per_m2": 0.27, "largest_harvesting_figure_GPa": 0.91, "e_C_per_m2": {"e15": 0.14, "e22": 0.16, "e31": 0.17, "e33": -0.24}, "d_pC_per_N": {"d15": 7.4, "d22": 3.5, "d31": 2.4, "d33": -3.9}, "elastic_constants_GPa": {"C11": 90.8, "C12": 48.7, "C13": 41.9, "C33": 114, "C44": 17.6, "C14": -1.1}}, "structure": {"cell": {"a": 4.074, "c": 6.691}, "sites": [["Cd", "1a", 0, 0, 0], ["Zn", "1b", "1/3", "2/3", 0.4852], ["Se", "1a", 0, 0, 0.6043], ["S", "1b", "1/3", "2/3", 0.1374]], "relaxed_in": "r²SCAN", "starting_structure": "a calculated one from the Open Quantum Materials Database"}, "ground_state": {"method": "r²SCAN", "program": "dft", "energy_above_hull_meV_per_atom": 41, "magnetic_order": "none"}, "notes_on_the_results": {"notes": ["The longitudinal e is largest in size along (x, y, z) = (0.00, 0.93, 0.37), at +0.25 C/m². Of that, −0.27 comes from the electrons with the atoms held, and +0.52 from the atoms' shifts, to which the vibration at 250 cm⁻¹ (81% S and 18% Cd, by kinetic energy) gives +0.48.", "A plate's most nearly longitudinal thickness vibration has a coupling k² of up to 0.9%, with the plate's normal along (x, y, z) = (0.00, 0.92, 0.38). Along it, the static permittivity with the cell held is 9.1, and the stiffness against stretching is 89 GPa. A shear thickness vibration's k² is up to 2.2%, with the normal along (x, y, z) = (0.00, 0.58, 0.82). Its motion is along (x, y, z) = (0.00, 0.88, −0.47), with an e of 0.23 C/m² in size and a stiffness at zero field of 28.0 GPa. The static permittivity along that normal is 9.3.", "In a film that its substrate holds in the plane, the transverse coefficient e₃₁,f, which is the charge on its faces for a stretch in the plane, is up to 0.27 C/m² in size, with the film's normal along (x, y, z) = (0.00, 0.94, 0.35). With that normal, e₃₁,f is −0.27 C/m² for a stretch along (x, y, z) = (0.00, −0.35, 0.94), against −0.22 for one across that. Of the −0.27, +0.64 comes from the electrons with the atoms held, and −0.91 from the atoms' shifts. The harvesting figure e₃₁,f²/ε is up to 0.91 GPa, with the normal along (x, y, z) = (0.09, 0.93, 0.35), where the film's relative permittivity is 9.2.", "In size, the largest longitudinal d is 5.7 pC/N, along (x, y, z) = (0.00, 0.92, 0.38). The largest voltage coefficient g of a plate with electrodes on its faces, which is d over the free crystal's permittivity, both along its normal, is 69.4 mV m/N, along (x, y, z) = (0.00, 0.93, 0.38). The largest shear coefficient of any cut is 10.2 pC/N in size, with the field along a, and the shear in a plane that contains the field. The hydrostatic coefficient, which is the polarisation that an equal pressure on all sides gives, is 0.9 pC/N in size. For a field along the polar axis, in whichever sense gives the larger result, the least of the three principal strain coefficients is −2.4 pC/N."]}, "run_times": {"this_property": ["r²SCAN DFPT Γ-point phonons, permittivity and Born charges with their ground state (4 atoms, 196 k-points, further k-points of its own for the field's response): 59 s on 4 vCPUs (AMD EPYC).", "r²SCAN single point with Berry-phase polarisation, 5 runs (4 atoms, 320 k-points): 15 to 27 s each on 4 vCPUs (AMD EPYC), summing to 2.0 min.", "Together these used 12 vCPU-minutes."]}}